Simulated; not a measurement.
{"material": "amorphous La₂Si₂O₇", "defect": "Re in place of Si", "method": "These results are calculated by density functional theory, in the hybrid HSE06 unless a key names another functional. The film is modelled by 6 periodic cells, with no surface, which were chosen from 8 for a low energy, a wide gap and few dangling bonds. First the learned potential PET-MAD-S 1.6 quenched them from the melt at about 70 K/ps, with springs to keep hot anions from pairing. r²SCAN then aged each by keeping whichever of over 100 local disturbances lowered it, and r²SCAN+rVV10 relaxed it to zero stress. Plain r²SCAN then relaxed its atoms once more. Each site is a random Si atom of a cell. The film only relaxes about the defect, and isn't melted or annealed with it, so an impurity that was there during growth may be bonded otherwise. Our plane-wave PAW DFT code relaxed each charge at fixed volume and spin, first in r²SCAN (500 eV) from distorted starts and from the neighbouring charges' structures, and then in HSE06 (450 eV) from the best of those, at Γ. Spin–orbit coupling and zero-point motion are left out. Charged cells have Kumagai and Oba's correction, and vertical levels that of Gake et al., both in our own code, with the film's dielectric constants from perturbation theory in r²SCAN, at Γ in one to three of its cells.", "known_error": "In our tests, mostly on vacancies, H and main-group guests in oxides and nitrides, a site's thermodynamic level in HSE06 moved by 0.05 eV in VASP at the same structures (root mean square), by 0.2 in a cell four times as large, and by 0.2 with 60% more starts, which moved a mean of six sites by 0.1. Most hardly moved, and a few by 1 eV or more. Those starts moved HSE06's vertical levels by 0.4 eV, and formation energies in both HSE06 and r²SCAN by 0.2, apart from two sites in Si₃N₄. Where we compared them, HSE06's gaps of such cells lay from about 1.5 eV under measured ones (SiO₂ and AlN) to about 1 over (Nb₂O₅), so whether a level near an edge is in a real film's gap isn't settled.", "check_against_measurements": "In HSE06, eleven vertical levels in amorphous oxides were 0.9 eV from measured absorption, photoemission and detrapping energies (root mean square), which misses our bar of 0.6, though an absorption also has the attraction that these leave out. The error in a change was 1.2 eV, against 2.1 for predicting none. HSE06's thermodynamic levels in two silicate glasses failed against redox potentials in melts: under 80% of pairs were in order, and changes were worse than predicting none. A melt compensates each charge and these cells don't, and the errors follow the defect's charge, by about 1 eV for each unit.", "definitions": "A level is the Fermi level at which two relaxed charges are equal in energy, whatever barrier lies between them. A vertical level keeps the atoms of its first charge, and has no attraction between electron and hole. Each method's edges are its own highest filled and lowest empty levels of the same cell with nothing added. They can be tail states, and they and the film's own traps can lie on the miscoordinated atoms that a fast quench leaves. U is the level at which a charge gains an electron less that at which it loses one. It is given only at sites where every carrier is on or beside the defect, and the spin on the Re changes in both steps with no bond between anions made or broken, so its mean needn't be the difference of the mean levels. A carrier counts as spread if under about half of it lies in a sphere of 15 atoms' volume. So small a cell can't hold a shallow, hydrogen-like state. A state with no unpaired electron is spin-restricted. Each method has its own state of each charge, which is the lowest that it found, except that one with a spread carrier has to be 0.7 eV lower to count, and one with a carrier trapped elsewhere 0.5 eV. Charges that weren't tried can be lower, as the film itself can trap further carriers. A bond is any contact within 0.45 Å of the covalent radii's sum that no third atom bridges at over 80°. Formation energies have the Fermi level at the method's own valence edge, and exchange atoms with hcp Re and Si. They leave out what the glass itself gained, where undoing the defect shows a gain. If the Re held all the change, its formal valence would be the charge plus 4. An atom's spin or share is that in its Voronoi cell.", "charges_tried": ["+3", "+2", "+1", "0", "−1"], "site": "6 of 6", "place_angstrom": [2.51, 3.01, 9.75], "bonds_of_the_Si_that_was_there_in_r2scan": "O at 1.61, O at 1.62, O at 1.64, O at 1.65 Å", "the_host_cells_atoms_by_number_of_bonds_in_r2scan": {"La": {"6": 3, "7": 9, "8": 8}, "O": {"2": 5, "3": 45, "4": 20}, "Si": {"4": 20}}, "structure_before_relaxing_made_from_the_r2scan_host": {"lattice_angstrom": [[11.977, -0.311, 0.285], [-0.309, 11.547, -0.32], [0.277, -0.315, 11.584]], "positions_angstrom": {"La1": [6.48, 7.74, 9.42], "La2": [6.66, 2.02, 5.07], "La3": [6.73, 9.96, 1.28], "La4": [5.47, 8.17, 4.59], "La5": [9.79, 0.38, -0.18], "La6": [0.75, 9.2, 0.28], "La7": [9.28, 1.43, 8.03], "La8": [9.36, 7.27, 3.29], "La9": [0.95, -0.21, 9.03], "La10": [10.35, 4.17, 1.32], "La11": [0.18, 10.12, 3.99], "La12": [3.38, 5.8, 7.99], "La13": [4.55, 1.27, 8.06], "La14": [1.19, 6.81, 2.99], "La15": [9.71, 8.81, 7.21], "La16": [10.14, 1.26, 3.69], "La17": [2.3, 3.26, 2.92], "La18": [10.43, 4.46, 5.61], "La19": [10.85, 5.68, 9.47], "La20": [4.13, 1.22, 0.53], "O21": [10.9, 0.72, 9.35], "O22": [4.3, 6.11, 5.93], "O23": [7.11, 6.42, 4.7], "O24": [6.88, 0.84, 7.22], "O25": [5.88, 3.31, 6.88], "O26": [1.76, 9.28, 9.64], "O27": [8.2, 0.31, 10.0], "O28": [4.76, 9.42, 2.6], "O29": [12.27, -0.19, 2.82], "O30": [6.24, 9.87, 10.7], "O31": [9.47, 3.77, 10.65], "O32": [1.03, 2.46, 6.84], "O33": [11.06, 7.54, 11.03], "O34": [10.6, 5.21, 3.43], "O35": [10.61, 9.65, 9.42], "O36": [6.36, 10.16, 8.28], "O37": [7.37, 7.7, 7.06], "O38": [9.0, 10.79, 2.36], "O39": [4.6, 4.47, 3.8], "O40": [3.07, 10.6, 7.9], "O41": [2.05, 1.42, 4.75], "O42": [12.03, 2.73, 4.66], "O43": [4.12, 8.09, 8.87], "O44": [1.0, 4.77, 1.53], "O45": [1.9, 1.77, 1.2], "O46": [6.54, 0.85, 1.4], "O47": [1.96, 8.95, 2.43], "O48": [4.11, 1.54, 3.18], "O49": [1.06, 5.03, 7.97], "O50": [8.48, 10.72, 6.93], "O51": [2.17, 5.01, 4.57], "O52": [11.52, 7.1, 7.72], "O53": [6.55, 3.22, 2.64], "O54": [7.26, 5.24, 10.86], "O55": [7.47, 9.0, 3.43], "O56": [11.27, 1.8, 1.48], "O57": [9.02, 2.71, 5.3], "O58": [3.42, 3.42, 8.47], "O59": [4.2, 3.59, 1.38], "O60": [4.5, 0.99, 5.71], "O61": [8.79, 9.69, -0.13], "O62": [8.8, 2.25, 1.72], "O63": [9.44, 6.7, 5.76], "O64": [9.03, 7.57, 9.39], "O65": [5.59, 0.6, 10.04], "O66": [7.43, 3.43, 8.99], "O67": [1.95, 6.67, 11.94], "O68": [12.51, -0.58, 11.76], "O69": [2.17, 8.09, 7.31], "O70": [0.2, 9.83, 6.65], "O71": [2.98, 1.52, 10.12], "O72": [0.68, 7.87, 5.06], "O73": [5.75, 5.52, 8.5], "O74": [10.85, 3.44, 7.93], "O75": [9.69, 9.52, 4.64], "O76": [3.6, 6.93, 3.56], "O77": [2.86, 10.77, 3.8], "O78": [0.92, 2.81, 9.33], "O79": [5.92, 5.64, 1.75], "O80": [5.99, 10.03, 5.71], "O81": [2.6, 4.29, 10.76], "O82": [3.07, 10.71, 0.98], "O83": [12.04, 4.78, 11.23], "O84": [7.89, 5.05, 6.98], "O85": [8.52, 6.01, 1.39], "O86": [11.41, 8.09, 2.69], "O87": [8.15, 0.09, 4.7], "O88": [11.52, 0.4, 5.7], "O89": [6.63, 7.78, 0.38], "O90": [7.19, 2.75, 11.6], "Si91": [0.62, 1.9, 5.38], "Si92": [2.9, 9.1, 8.48], "Si93": [7.22, 2.29, 1.43], "Si94": [6.64, 4.35, 7.83], "Si95": [7.87, 3.77, 10.53], "Si96": [0.68, 8.25, 6.63], "Si97": [6.78, -0.47, 9.98], "Si98": [7.84, 6.48, 6.12], "Si99": [3.25, 9.93, 2.38], "Si100": [8.46, 10.24, 3.81], "Si101": [5.3, 4.27, 2.32], "Si102": [7.05, 6.28, 0.76], "Si103": [0.5, 1.01, 1.19], "Si104": [1.53, 5.15, 11.66], "Si105": [9.93, 8.52, 10.4], "Si106": [0.46, 3.54, 7.94], "Si107": [3.66, 5.65, 4.53], "Si108": [6.85, 10.77, 6.81], "Si109": [3.55, 0.76, 4.46], "Re110": [2.51, 3.01, 9.75]}}, "gap_in_hse06_ev": 5.77, "gap_in_r2scan_ev": 4.46, "levels": [{"charges": "+3/+2", "above_valence_edge_in_hse06_ev": 1.24, "below_conduction_edge_in_hse06_ev": 4.53, "above_valence_edge_in_r2scan_ev": 0.62}, {"charges": "+2/+1", "above_valence_edge_in_hse06_ev": 1.99, "below_conduction_edge_in_hse06_ev": 3.77, "above_valence_edge_in_r2scan_ev": 1.3}, {"charges": "+1/0", "above_valence_edge_in_hse06_ev": 2.77, "below_conduction_edge_in_hse06_ev": 3.0, "above_valence_edge_in_r2scan_ev": 1.98}, {"charges": "0/−1", "above_valence_edge_in_hse06_ev": 3.71, "below_conduction_edge_in_hse06_ev": 2.06, "above_valence_edge_in_r2scan_ev": 2.95}], "vertical_levels": [{"from_charge": "+3", "to_charge": "+2", "above_valence_edge_in_hse06_ev": 2.68, "below_conduction_edge_in_hse06_ev": 3.09}, {"from_charge": "+2", "to_charge": "+3", "above_valence_edge_in_hse06_ev": -0.21, "below_conduction_edge_in_hse06_ev": 5.97, "notes_on_hse06": ["Here it lies within the valence band."]}, {"from_charge": "+2", "to_charge": "+1", "above_valence_edge_in_hse06_ev": 3.51, "below_conduction_edge_in_hse06_ev": 2.26}, {"from_charge": "+1", "to_charge": "+2", "above_valence_edge_in_hse06_ev": 0.59, "below_conduction_edge_in_hse06_ev": 5.18}, {"from_charge": "+1", "to_charge": "0", "above_valence_edge_in_hse06_ev": 4.2, "below_conduction_edge_in_hse06_ev": 1.56}, {"from_charge": "0", "to_charge": "+1", "above_valence_edge_in_hse06_ev": 0.97, "below_conduction_edge_in_hse06_ev": 4.79}, {"from_charge": "0", "to_charge": "−1", "above_valence_edge_in_hse06_ev": 4.94, "below_conduction_edge_in_hse06_ev": 0.83}, {"from_charge": "−1", "to_charge": "0", "above_valence_edge_in_hse06_ev": 2.39, "below_conduction_edge_in_hse06_ev": 3.38}], "u_by_charge_in_hse06_ev": {"+2": 0.75, "+1": 0.78, "0": 0.94}, "gained_by_the_glass_itself_in_hse06_ev": 0.03, "gained_by_the_glass_itself_in_r2scan_ev": 0.08, "states_in_hse06": [{"charge": "+3", "unpaired_electrons": 0, "lowest_of_the_charges_tried_at_fermi_levels": "below 1.24 eV", "formation_energy_in_r2scan_ev": 1.74, "correction_included_in_hse06_ev": 1.47, "bonds_of_the_added_Re": "O at 1.70, O at 1.75, O at 1.79, O at 1.85, O at 1.92 Å", "other_minima": [{"uncorrected_energy_over_this_in_hse06_ev": 0.72, "unpaired_electrons": 2, "carriers": "some trapped elsewhere in the film"}], "unpaired_electrons_tried_in_either_method": [0, 2], "starts": {"HSE06": 2, "r²SCAN": 16}, "largest_force_ev_per_angstrom": 0.038, "relaxed_positions_of_atoms_that_moved_over_0.15_angstrom": {"La1": [6.38, 7.63, 9.48], "La2": [6.78, 2.45, 5.28], "La3": [6.56, 9.91, 1.26], "La5": [9.73, 0.52, -0.35], "La6": [0.56, 9.24, 0.12], "La7": [9.29, 1.61, 7.92], "La8": [9.4, 7.08, 3.44], "La9": [0.7, -0.36, 8.68], "La11": [0.05, 10.08, 3.83], "La13": [4.69, 0.76, 7.83], "La14": [1.32, 6.93, 2.75], "La15": [9.53, 8.63, 7.21], "La16": [10.2, 1.43, 3.92], "La18": [11.44, 4.93, 5.74], "La19": [10.45, 5.71, 9.57], "La20": [4.58, 1.37, 0.72], "O24": [7.04, 0.88, 7.01], "O25": [5.37, 3.1, 7.31], "O26": [1.65, 9.32, 9.51], "O27": [8.13, 0.43, 9.9], "O28": [4.76, 9.33, 2.76], "O29": [12.99, 0.75, 2.67], "O30": [6.45, 9.8, 10.54], "O32": [0.78, 2.09, 7.14], "O33": [10.91, 7.61, 11.02], "O34": [10.9, 5.19, 3.47], "O35": [10.44, 9.68, 9.4], "O36": [6.24, 10.38, 8.08], "O37": [7.37, 7.34, 7.2], "O38": [10.17, 10.7, 2.89], "O40": [2.97, 10.44, 7.63], "O41": [2.32, 1.6, 5.1], "O42": [12.17, 2.72, 4.94], "O44": [1.09, 4.84, 1.28], "O45": [1.94, 2.21, 0.23], "O46": [6.83, 0.85, 1.48], "O47": [1.96, 9.2, 2.2], "O48": [3.9, 1.66, 3.08], "O49": [1.44, 4.64, 7.45], "O50": [8.64, 10.75, 7.01], "O51": [2.06, 5.08, 4.41], "O52": [11.49, 6.83, 7.72], "O53": [6.41, 3.17, 2.71], "O55": [7.9, 9.05, 3.01], "O56": [11.27, 2.0, 1.13], "O57": [9.04, 2.48, 5.64], "O58": [4.22, 2.91, 10.2], "O59": [4.09, 3.71, 1.42], "O60": [4.84, 0.95, 5.45], "O61": [8.82, 9.88, 0.02], "O62": [8.87, 2.51, 2.04], "O63": [9.4, 6.22, 5.97], "O64": [8.85, 7.66, 9.52], "O65": [5.48, 0.48, 10.09], "O67": [1.93, 6.85, 11.81], "O69": [2.05, 7.96, 7.28], "O70": [0.02, 9.59, 6.55], "O71": [2.59, 1.4, 9.13], "O72": [0.54, 7.52, 5.06], "O73": [5.55, 5.43, 8.69], "O74": [10.93, 3.67, 8.03], "O75": [9.66, 9.16, 4.84], "O78": [0.88, 3.08, 9.52], "O80": [6.41, 9.88, 5.6], "O81": [2.53, 4.64, 10.41], "O82": [3.65, 10.88, 1.06], "O83": [11.95, 5.0, 11.12], "O84": [7.3, 4.69, 6.77], "O87": [8.43, -0.02, 4.42], "O88": [11.78, 0.25, 5.58], "O90": [7.21, 2.72, 11.75], "Si91": [0.77, 1.8, 5.54], "Si92": [2.78, 9.04, 8.39], "Si93": [7.35, 2.37, 1.62], "Si94": [6.31, 4.19, 8.01], "Si96": [0.57, 8.06, 6.59], "Si98": [7.78, 6.16, 6.16], "Si100": [8.87, 10.14, 3.75], "Si103": [0.51, 1.28, 0.91], "Si104": [1.46, 5.37, 11.47], "Si105": [9.78, 8.64, 10.48], "Si108": [7.06, 10.82, 6.68], "Re110": [2.54, 2.73, 10.26]}}, {"charge": "+2", "unpaired_electrons": 1, "carriers": "on or beside the defect", "lowest_of_the_charges_tried_at_fermi_levels": "above 1.24 eV and below 1.99 eV", "formation_energy_in_r2scan_ev": 2.36, "correction_included_in_hse06_ev": 0.75, "bonds_of_the_added_Re": "O at 1.69, O at 1.82, O at 1.84, O at 1.91, O at 2.03 Å", "atoms_with_most_spin": [{"atom": "Re110", "spin": 0.66}, {"atom": "O71", "spin": 0.2, "from_the_added_atom_angstrom": 1.8, "bonds": "Re at 1.82, La at 2.41, La at 2.53 Å"}], "unpaired_electrons_tried_in_either_method": [1], "starts": {"HSE06": 1, "r²SCAN": 11}, "largest_force_ev_per_angstrom": 0.041, "relaxed_positions_of_atoms_that_moved_over_0.15_angstrom": {"La2": [6.51, 2.62, 5.29], "La4": [5.53, 8.03, 4.69], "La5": [9.69, 0.64, -0.5], "La6": [0.63, 9.42, 0.2], "La7": [9.28, 1.52, 7.67], "La8": [9.48, 7.12, 3.42], "La9": [0.73, -0.3, 8.66], "La10": [10.53, 4.26, 1.34], "La11": [0.1, 10.25, 3.77], "La12": [3.34, 5.9, 8.11], "La13": [4.56, 0.86, 7.96], "La14": [1.42, 6.98, 2.78], "La15": [9.57, 8.72, 7.15], "La16": [10.01, 1.52, 3.89], "La17": [1.95, 3.22, 2.75], "La18": [11.49, 4.95, 5.75], "La19": [10.48, 5.78, 9.6], "La20": [4.5, 1.34, 0.76], "O21": [10.9, 0.87, 9.13], "O22": [4.18, 5.98, 5.99], "O23": [7.28, 6.46, 4.63], "O24": [6.88, 0.92, 6.9], "O25": [5.37, 3.21, 7.36], "O27": [8.11, 0.46, 9.74], "O28": [4.94, 9.08, 2.72], "O29": [13.22, -0.2, 2.2], "O30": [6.51, 9.82, 10.47], "O31": [9.54, 3.61, 10.67], "O32": [1.01, 2.13, 7.05], "O33": [10.98, 7.75, 10.99], "O34": [10.95, 5.19, 3.44], "O35": [10.42, 9.74, 9.27], "O36": [6.09, 10.46, 8.04], "O37": [7.39, 7.43, 7.12], "O38": [10.24, 10.82, 2.89], "O39": [4.81, 4.51, 3.91], "O40": [3.0, 10.43, 7.6], "O41": [1.85, 0.96, 4.86], "O42": [12.15, 2.67, 4.88], "O44": [1.12, 4.95, 1.27], "O45": [2.0, 2.12, 0.29], "O46": [6.84, 0.85, 1.36], "O47": [2.17, 9.15, 2.24], "O48": [3.66, 1.65, 3.1], "O49": [1.42, 4.73, 7.37], "O51": [2.19, 4.9, 4.3], "O52": [11.48, 6.87, 7.74], "O54": [7.5, 5.24, 10.86], "O55": [8.08, 9.04, 2.88], "O56": [11.71, 2.0, 1.76], "O57": [8.8, 2.57, 5.5], "O58": [4.18, 2.98, 9.96], "O59": [4.1, 3.72, 1.49], "O60": [4.42, 1.29, 5.6], "O61": [8.86, 10.0, -0.08], "O62": [8.95, 2.43, 1.76], "O63": [9.46, 6.26, 5.97], "O64": [8.9, 7.7, 9.5], "O65": [5.48, 0.5, 10.16], "O67": [1.89, 6.98, 11.85], "O68": [12.31, -0.29, 11.45], "O69": [2.05, 7.96, 7.38], "O70": [0.08, 9.58, 6.46], "O71": [2.52, 1.13, 9.42], "O72": [0.66, 7.39, 5.13], "O73": [5.62, 5.51, 8.74], "O74": [10.97, 3.6, 7.87], "O75": [9.73, 9.21, 4.8], "O77": [3.25, 10.75, 3.82], "O78": [0.92, 3.13, 9.42], "O80": [6.14, 9.97, 5.53], "O81": [2.53, 4.79, 10.42], "O82": [4.0, 10.79, 1.14], "O83": [11.96, 5.07, 11.16], "O84": [7.3, 4.78, 6.76], "O86": [11.56, 8.14, 2.71], "O87": [8.38, -0.07, 4.32], "O88": [11.32, 0.41, 5.83], "Si91": [0.58, 1.73, 5.53], "Si93": [7.38, 2.34, 1.47], "Si94": [6.36, 4.28, 8.03], "Si96": [0.61, 8.05, 6.61], "Si98": [7.83, 6.22, 6.13], "Si99": [3.58, 9.91, 2.43], "Si100": [8.94, 10.16, 3.68], "Si103": [0.65, 1.13, 0.84], "Si104": [1.5, 5.49, 11.46], "Si105": [9.83, 8.73, 10.41], "Si108": [6.86, 10.85, 6.61], "Re110": [2.53, 2.76, 10.24]}}, {"charge": "+1", "unpaired_electrons": 2, "carriers": "on or beside the defect", "lowest_of_the_charges_tried_at_fermi_levels": "above 1.99 eV and below 2.77 eV", "formation_energy_in_r2scan_ev": 3.66, "correction_included_in_hse06_ev": 0.24, "bonds_of_the_added_Re": "O at 1.74, O at 1.84, O at 1.91, O at 2.01, O at 2.09 Å", "atoms_with_most_spin": [{"atom": "Re110", "spin": 1.36}, {"atom": "O71", "spin": 0.17, "from_the_added_atom_angstrom": 1.8, "bonds": "Re at 1.84, La at 2.42, La at 2.50 Å"}, {"atom": "O78", "spin": 0.14, "from_the_added_atom_angstrom": 1.9, "bonds": "Si at 1.65, Re at 1.91 Å"}], "other_minima": [{"uncorrected_energy_over_this_in_hse06_ev": 0.38, "unpaired_electrons": 0}], "unpaired_electrons_tried_in_either_method": [0, 2], "starts": {"HSE06": 2, "r²SCAN": 16}, "largest_force_ev_per_angstrom": 0.02, "relaxed_positions_of_atoms_that_moved_over_0.15_angstrom": {"La2": [6.9, 2.01, 5.08], "La4": [5.58, 8.11, 4.46], "La5": [9.83, 0.56, -0.38], "La6": [0.76, 9.37, 0.1], "La7": [9.26, 1.59, 7.9], "La8": [9.41, 7.07, 3.46], "La9": [0.85, -0.27, 8.76], "La11": [0.05, 10.05, 3.9], "La13": [4.6, 1.0, 7.83], "La14": [1.26, 6.91, 2.78], "La16": [10.32, 1.4, 3.82], "La17": [2.19, 3.25, 2.79], "La18": [11.52, 4.94, 5.79], "La19": [10.54, 5.73, 9.61], "La20": [4.3, 1.27, 0.52], "O21": [10.92, 0.78, 9.2], "O22": [4.16, 5.96, 5.95], "O23": [7.23, 6.47, 4.77], "O24": [6.93, 0.71, 7.11], "O25": [5.8, 3.13, 6.95], "O26": [1.81, 9.36, 9.5], "O29": [12.87, 0.87, 2.66], "O32": [0.89, 2.08, 7.15], "O33": [11.04, 7.68, 11.1], "O34": [10.87, 5.15, 3.5], "O37": [7.55, 7.46, 7.25], "O38": [10.12, 10.68, 2.93], "O39": [4.42, 4.51, 3.72], "O40": [3.19, 10.41, 7.57], "O41": [2.35, 1.69, 5.04], "O42": [12.15, 2.75, 4.96], "O44": [1.07, 4.91, 1.35], "O45": [1.88, 2.36, 0.29], "O47": [1.9, 9.13, 2.31], "O48": [3.93, 1.6, 2.99], "O49": [1.41, 4.64, 7.53], "O50": [8.64, 10.75, 6.94], "O51": [2.01, 5.08, 4.39], "O52": [11.57, 6.87, 7.79], "O55": [7.85, 9.01, 3.08], "O56": [11.21, 2.04, 1.1], "O57": [9.09, 2.29, 5.61], "O58": [4.04, 3.26, 9.03], "O60": [4.8, 0.88, 5.42], "O61": [8.85, 9.91, 0.03], "O62": [8.79, 2.35, 1.97], "O63": [9.55, 6.41, 5.91], "O64": [8.96, 7.67, 9.6], "O67": [1.88, 6.9, 11.89], "O68": [12.56, -0.43, 11.71], "O70": [0.14, 9.61, 6.59], "O71": [2.74, 1.06, 9.49], "O72": [0.59, 7.53, 5.12], "O74": [10.94, 3.61, 8.03], "O75": [9.64, 9.21, 4.89], "O77": [2.75, 10.91, 3.73], "O78": [0.81, 2.95, 9.58], "O80": [6.36, 9.79, 5.65], "O81": [2.56, 4.77, 10.48], "O82": [3.18, 10.84, 0.94], "O83": [11.95, 5.0, 11.19], "O84": [7.75, 4.83, 6.93], "O87": [8.31, -0.02, 4.3], "O88": [11.84, 0.27, 5.55], "Si91": [0.8, 1.84, 5.53], "Si94": [6.54, 4.22, 7.86], "Si96": [0.66, 8.07, 6.65], "Si98": [7.95, 6.28, 6.21], "Si100": [8.83, 10.14, 3.79], "Si103": [0.59, 1.46, 0.82], "Si104": [1.49, 5.4, 11.51], "Si105": [9.89, 8.67, 10.54], "Si108": [7.04, 10.68, 6.78], "Re110": [2.67, 2.82, 10.0]}}, {"charge": "0", "unpaired_electrons": 1, "carriers": "on or beside the defect", "lowest_of_the_charges_tried_at_fermi_levels": "above 2.77 eV and below 3.71 eV", "formation_energy_in_r2scan_ev": 5.65, "bonds_of_the_added_Re": "O at 1.71, O at 1.86, O at 1.91, O at 2.00 Å", "atoms_with_most_spin": [{"atom": "Re110", "spin": 0.75}, {"atom": "O71", "spin": 0.17, "from_the_added_atom_angstrom": 1.9, "bonds": "Re at 1.86, La at 2.41, La at 2.42 Å"}], "other_minima": [{"uncorrected_energy_over_this_in_hse06_ev": 0.11, "unpaired_electrons": 3}], "unpaired_electrons_tried_in_either_method": [1, 3], "starts": {"HSE06": 2, "r²SCAN": 20}, "largest_force_ev_per_angstrom": 0.012, "relaxed_positions_of_atoms_that_moved_over_0.15_angstrom": {"La1": [6.42, 7.56, 9.49], "La2": [6.77, 2.1, 5.16], "La5": [9.78, 0.62, -0.28], "La6": [0.7, 9.42, 0.2], "La7": [9.29, 1.76, 7.99], "La8": [9.34, 7.11, 3.42], "La9": [0.73, -0.2, 8.79], "La10": [10.52, 4.15, 1.38], "La11": [-0.15, 10.07, 3.81], "La13": [4.55, 0.91, 7.92], "La14": [1.28, 6.93, 2.78], "La15": [9.54, 8.69, 7.31], "La16": [10.08, 1.28, 3.88], "La17": [2.25, 3.26, 2.79], "La18": [11.44, 4.94, 5.72], "La19": [10.49, 5.77, 9.68], "La20": [4.26, 1.3, 0.5], "O21": [10.92, 0.95, 9.36], "O24": [6.97, 0.75, 7.14], "O25": [5.49, 3.07, 7.13], "O26": [1.8, 9.46, 9.54], "O28": [4.74, 9.49, 2.8], "O29": [12.58, -0.49, 2.44], "O30": [6.44, 9.71, 10.58], "O32": [0.71, 2.18, 7.01], "O33": [11.02, 7.75, 11.05], "O34": [10.87, 5.19, 3.39], "O35": [10.39, 9.77, 9.42], "O36": [6.65, 10.07, 8.13], "O37": [7.49, 7.28, 7.28], "O38": [9.68, 10.61, 3.21], "O40": [3.21, 10.33, 7.51], "O41": [2.28, 1.69, 4.97], "O42": [12.13, 2.76, 4.77], "O44": [1.17, 4.87, 1.27], "O45": [1.99, 1.76, 0.98], "O48": [4.01, 1.63, 3.08], "O49": [1.31, 4.78, 7.19], "O50": [8.88, 10.99, 7.0], "O51": [2.12, 5.12, 4.31], "O52": [11.4, 6.92, 7.79], "O55": [7.55, 8.96, 3.21], "O56": [11.4, 1.82, 1.66], "O57": [9.01, 2.35, 5.65], "O58": [4.49, 2.99, 9.89], "O60": [4.73, 0.82, 5.52], "O61": [8.85, 9.94, 0.09], "O63": [9.42, 6.2, 5.85], "O64": [8.89, 7.68, 9.65], "O65": [5.5, 0.26, 9.95], "O67": [1.85, 6.94, 11.91], "O68": [12.42, -0.39, 11.53], "O69": [2.0, 7.94, 7.38], "O70": [0.02, 9.63, 6.61], "O71": [2.6, 1.24, 9.3], "O72": [0.53, 7.5, 5.14], "O73": [5.58, 5.41, 8.56], "O74": [10.91, 3.75, 7.98], "O75": [9.44, 9.05, 4.99], "O77": [2.74, 10.91, 3.73], "O78": [0.94, 3.24, 9.37], "O80": [7.08, 9.81, 5.56], "O81": [2.6, 4.94, 10.36], "O82": [3.4, 10.77, 0.98], "O83": [11.96, 5.01, 11.22], "O84": [7.42, 4.68, 6.74], "O87": [7.95, 0.09, 4.31], "O88": [11.77, 0.31, 5.45], "Si94": [6.36, 4.17, 7.89], "Si96": [0.54, 8.09, 6.66], "Si97": [6.86, -0.6, 9.88], "Si98": [7.82, 6.16, 6.15], "Si100": [8.35, 10.09, 4.15], "Si103": [0.57, 1.0, 1.05], "Si104": [1.52, 5.44, 11.47], "Si105": [9.83, 8.72, 10.54], "Si108": [7.29, 10.82, 6.8], "Re110": [2.78, 3.01, 9.83]}}, {"charge": "−1", "unpaired_electrons": 2, "carriers": "on or beside the defect", "lowest_of_the_charges_tried_at_fermi_levels": "above 3.71 eV", "formation_energy_in_r2scan_ev": 8.6, "correction_included_in_hse06_ev": -0.01, "bonds_of_the_added_Re": "O at 1.81, O at 1.89, O at 2.00, O at 2.01 Å", "atoms_with_most_spin": [{"atom": "Re110", "spin": 1.52}, {"atom": "O58", "spin": 0.15, "from_the_added_atom_angstrom": 1.8, "bonds": "Re at 1.81, La at 2.49, La at 2.63 Å"}, {"atom": "O71", "spin": 0.12, "from_the_added_atom_angstrom": 1.9, "bonds": "Re at 1.89, La at 2.31, La at 2.36 Å"}], "other_minima": [{"uncorrected_energy_over_this_in_hse06_ev": 0.04, "unpaired_electrons": 0}, {"uncorrected_energy_over_this_in_hse06_ev": 0.08, "unpaired_electrons": 0}, {"uncorrected_energy_over_this_in_hse06_ev": 0.32, "unpaired_electrons": 4}], "unpaired_electrons_tried_in_either_method": [0, 2, 4], "starts": {"HSE06": 4, "r²SCAN": 23}, "largest_force_ev_per_angstrom": 0.024, "relaxed_positions_of_atoms_that_moved_over_0.15_angstrom": {"La1": [6.41, 7.52, 9.48], "La3": [6.49, 9.97, 1.3], "La5": [9.76, 0.57, -0.3], "La6": [0.66, 9.39, 0.18], "La7": [9.3, 1.77, 7.97], "La8": [9.37, 7.13, 3.37], "La9": [0.71, -0.21, 8.75], "La10": [10.58, 4.15, 1.36], "La11": [-0.14, 10.09, 3.79], "La13": [4.54, 0.96, 8.01], "La14": [1.36, 6.96, 2.77], "La15": [9.53, 8.67, 7.28], "La16": [10.07, 1.3, 3.85], "La17": [2.24, 3.24, 2.76], "La18": [11.43, 4.96, 5.69], "La19": [10.54, 5.75, 9.66], "La20": [4.34, 1.41, 0.43], "O21": [10.87, 0.91, 9.35], "O24": [6.99, 0.74, 7.14], "O25": [5.54, 3.06, 7.1], "O26": [1.8, 9.43, 9.55], "O28": [4.75, 9.5, 2.96], "O29": [12.6, -0.51, 2.39], "O30": [6.5, 9.64, 10.56], "O32": [0.54, 2.25, 6.97], "O33": [11.01, 7.75, 11.04], "O34": [10.86, 5.21, 3.36], "O35": [10.34, 9.74, 9.39], "O36": [6.71, 10.02, 8.1], "O37": [7.45, 7.3, 7.22], "O38": [9.7, 10.62, 3.19], "O40": [3.25, 10.31, 7.55], "O41": [2.26, 1.73, 5.02], "O44": [1.2, 4.89, 1.28], "O45": [2.05, 1.7, 0.96], "O47": [2.05, 9.1, 2.28], "O48": [4.04, 1.7, 3.17], "O49": [1.24, 4.82, 7.13], "O50": [8.92, 10.99, 6.96], "O51": [2.17, 5.11, 4.29], "O52": [11.4, 6.95, 7.76], "O55": [7.56, 8.96, 3.18], "O56": [11.47, 1.83, 1.67], "O57": [8.99, 2.34, 5.61], "O58": [4.42, 2.62, 10.05], "O60": [4.7, 0.81, 5.58], "O61": [8.83, 9.91, 0.09], "O63": [9.43, 6.24, 5.84], "O64": [8.88, 7.63, 9.63], "O65": [5.5, 0.13, 9.96], "O67": [1.93, 6.95, 11.92], "O68": [12.43, -0.39, 11.5], "O69": [2.01, 7.94, 7.37], "O70": [0.03, 9.64, 6.56], "O71": [2.41, 1.35, 8.94], "O72": [0.55, 7.5, 5.12], "O73": [5.58, 5.37, 8.56], "O74": [10.82, 3.84, 7.93], "O75": [9.46, 9.05, 4.95], "O76": [3.76, 6.98, 3.53], "O77": [2.7, 10.98, 3.71], "O78": [0.74, 3.37, 9.38], "O79": [6.05, 5.6, 1.83], "O80": [7.11, 9.82, 5.53], "O81": [2.61, 4.94, 10.35], "O82": [3.68, 10.8, 1.04], "O83": [11.98, 5.11, 11.28], "O84": [7.46, 4.7, 6.76], "O87": [7.95, 0.08, 4.26], "O88": [11.77, 0.33, 5.39], "Si94": [6.38, 4.17, 7.88], "Si96": [0.55, 8.1, 6.63], "Si97": [6.89, -0.66, 9.86], "Si98": [7.83, 6.16, 6.13], "Si99": [3.32, 10.09, 2.44], "Si100": [8.36, 10.09, 4.11], "Si103": [0.61, 0.99, 1.02], "Si104": [1.56, 5.46, 11.48], "Si105": [9.8, 8.69, 10.52], "Si108": [7.32, 10.81, 6.79], "Re110": [2.69, 3.04, 9.73]}}]}